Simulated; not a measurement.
{"formula": "RbZn4(BO3)3", "space_group": "P2/c", "property": "point defect", "of": {"defect": "Li on Zn's site", "site": ["Zn", "4g", 0.487, 0.1494, 0.1246]}, "method": {"name": "r²SCAN supercell at one k-point, searched from several starting structures in PBEsol, corrected for its size, and set against HSE06's band edges", "program": "VASP 6.6.1, with our DFT code for the band edges and the permittivity, and pydefect 0.10.1 for the correction", "known_error": "Twenty-four acceptors' levels were 0.26 eV from measured ones on average, and mostly too deep, and localised holes were up to 0.8 eV too deep; formation energies were 0.5 eV off for Schottky and Frenkel pairs, nearly all in halides, and a like calculation of neutral oxygen vacancies was 0.8 eV off."}, "notes": ["Charges from +1 to −1 were calculated, in a supercell of 68 atoms whose images lie 8.5 Å apart. There, at one mean-value k-point, away from Γ, VASP relaxed nine defect structures with PBEsol, and then, with r²SCAN, the best at each charge that the defect held. A relaxation stops, often at its first step in the second functional, once it is predicted to gain under 4 meV more in the first or 8 meV in the second, and that gain is counted. One that runs out of steps may have up to 50 meV left. The size correction (after Kumagai and Oba) uses a static permittivity of 6.7 to 8.2 by axis. Of two sites it is on the one that is lowest at a charge of −1, by 0.21 eV in PBEsol. Its other charges were started only there, and on another site its levels may differ.", "The remaining notes are on the crystal's structure and ground state.", "The gap in r²SCAN is typically 20 to 30% too narrow, by our tests."], "caution": "Some of these results are doubtful; see the notes after them.", "values": {"host_band_gap_eV": 4.76, "stable_charges": [0, -1], "further_charges_may_be_stable": true, "transition_levels": [{"charges": "0/-1", "above_valence_band_eV": 1.53, "below_conduction_band_eV": 3.24, "kind": "hole localised at the defect"}], "formation_energy_with_fermi_level_at_valence_band_top_eV": {"0": 1.02, "-1": 2.55}, "formation_energy_with_fermi_level_in_mid_gap_eV": 0.17, "growth_for_these_energies": {"favours_the_defect": "most", "chemical_potentials_from_elements_at_0_K_eV": {"Li": -3.04, "Zn": -2.17}, "in_equilibrium_with": ["O₂ gas at 1000 K and 1 bar", "solid ZnO from the Materials Project", "solid Zn₄B₆O₁₃ from the Materials Project", "solid LiZnBO₃ from OQMD"]}, "unpaired_electrons": {"0": 1, "-1": 0}, "capture_of_a_carrier": {"charge_before": 0, "captures": "electron", "zero_phonon_line_eV": 3.24, "relaxation_energy_eV": 1.08, "mean_phonon_energy_meV": 84, "huang_rhys_factor": null, "classical_barrier_to_nonradiative_capture_eV": 1.08, "emission_peak_if_radiative_eV": 2.16, "emission_width_at_300_K_eV": 0.74}}, "structure": {"cell": {"a": 6.854, "b": 5, "c": 12.696, "beta": 92.46}, "sites": [["Rb", "2e", 0, 0.2289, 0.25], ["Zn", "4g", 0.209, 0.3348, 0.5609], ["Zn", "4g", 0.487, 0.1494, 0.1246], ["B", "2f", 0.5, 0.6538, 0.25], ["B", "4g", 0.1897, 0.1531, 0.9535], ["O", "2f", 0.5, 0.3773, 0.25], ["O", "4g", 0.0436, 0.2525, 0.8914], ["O", "4g", 0.2628, 0.1057, 0.4381], ["O", "4g", 0.2737, 0.2956, 0.0378], ["O", "4g", 0.4065, 0.2087, 0.669]], "relaxed_in": "r²SCAN", "starting_structure": "a measured one from the Crystallography Open Database"}, "ground_state": {"method": "r²SCAN", "program": "our DFT code", "energy_above_hull_meV_per_atom": 4, "magnetic_order": "none"}, "notes_on_the_results": {"notes": ["Aligned by the mean electrostatic potential, HSE06's valence-band top lies 0.91 eV below r²SCAN's, and its conduction-band bottom 0.41 eV above r²SCAN's, whose gap is 3.44 eV with the supercell's settings. Unless it is said below, a deep level stays put while those edges move, so its depth changes by that edge's shift.", "At the level (0/−1) the hole is localised on a pair of O that were 2.41 Å apart. Its energy is taken from the orbital that it empties, in the distorted cell with that orbital filled, since r²SCAN would spread it out, and moves with the valence-band top from r²SCAN to HSE06. It isn't known whether the defect can turn positive, since no starting structure put a second hole into the first one's distortion.", "At a charge of −1, it has 4 O at 1.94 Å, where Zn had 4 O at 1.93 to 1.96 Å. At a charge of 0 the defect has the localised hole. It is shared by two O, which close from 2.41 to 2.29 Å and hold 53% and 28% of its orbital.", "These energies put the crystal 4 meV per atom above its competing phases of other formulas, which is within the functional's error, so it is taken as level with them, which narrows the chemical potentials' range or fixes them.", "At a charge of 0 the defect can capture an electron from the conduction-band bottom, which frees 3.24 eV. The atoms then move, by 3.5 amu^½ Å in mass-weighted distance, and give 1.08 eV to phonons, so the emission peaks at 2.16 eV. Of that relaxation, 0.41 eV is the correction for the cell's size, mostly for the ions' polarisation beyond it. The motion and its forces are only those within the cell. By the forces that set off that motion, the phonons' mean energy is 84 meV, and so the Huang–Rhys factor is 13. That makes the band 0.71 eV wide at half its height in the cold, and 0.74 eV at 300 K. The two states' parabolas cross 1.1 eV up, which is the classical barrier to capture without light. Any error in HSE06's gap passes into these energies. Stiff modes rule the phonons' mean energy, and far softer ones the atoms' motion, so that Huang–Rhys factor can't be trusted. In our tests in GaN, this method's emission peaks were 0.15 to 0.9 eV too low.", "By this method a hole also traps itself in the perfect crystal, by 0.70 eV, so no more than the rest of its depth binds it to the defect.", "O₂ is taken as no richer than at 1000 K and 1 bar, and all else is at 0 K. With the Fermi level less than 2.21 eV below the conduction-band bottom its energy is below zero, so it would form until it had pushed the Fermi level back.", "Only the nearest neighbours are listed, so longer bonds may be left out. HSE06 often makes so wide a gap too narrow, by a few tenths of an eV or, in the widest, by over 2 eV, so levels may lie further from one edge or both than is given, and one just inside the true gap may be missed. The edges' error also passes into the formation energies of charged states, and of those with a shallow or localised carrier."]}, "run_times": {"this_property": ["Our DFT code, r²SCAN single point (34 atoms, 24 k-points): 45 s on 4 vCPUs (Intel Xeon).", "Our DFT code, HSE06 single point with band energies (34 atoms, 18 k-points, bands at 1 k-point): 2.6 min on 16 vCPUs (Intel Xeon).", "Our DFT code, r²SCAN single point with band energies (34 atoms, 50 k-points, bands at 4 k-points): 18 s on 16 vCPUs (Intel Xeon).", "Our DFT code, r²SCAN DFPT Γ-point phonons, permittivity and Born charges with their ground state (34 atoms, 24 k-points, further k-points of its own for the field's response): 3.3 min on 16 vCPUs (Intel Xeon).", "pydefect, finite-size charge corrections, 14 runs: 2 to 4 s each on 4 vCPUs (AMD EPYC), summing to 36 s.", "Its runs, timed or not, include those on the perfect crystal, and any on an element, but not those behind its hull of competing phases."]}}